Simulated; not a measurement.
{"formula": "Na2ZnP2O7", "space_group": "P4_2/mnm", "property": "large polarons", "method": {"name": "r²SCAN, by Fröhlich's model and Feynman's solution of it, from the band masses, the Born charges and the vibrations at Γ", "program": "dft", "known_error": "In our tests on six simple semiconductors and halides, the electrons' coupling lay within 20% of the value that follows from measurements in five (listed by Devreese, arXiv:cond-mat/0004497) and was half of it in CuCl (whose measured phonon we took from memory), and holes, edges of d or f bands and compounds of Pb, Bi or Po weren't tested."}, "notes": ["The remaining notes are on the crystal's structure and ground state.", "A real form can lie above another if it is made at high pressure or temperature. DFT can also misrank two forms, as r²SCAN puts rutile above anatase, and hcp Co above bcc.", "The gap in r²SCAN is typically 20 to 30% too narrow, by our tests."], "caution": "The crystal's structure or ground state is in some doubt; see the notes after the results.", "values": {"electron_frohlich_coupling": null, "electron_polaron_binding_meV": null, "electron_polaron_mass_m_e": null, "hole_frohlich_coupling": null, "hole_polaron_binding_meV": null, "hole_polaron_mass_m_e": null, "mean_longitudinal_polar_phonon_meV": null}, "structure": {"cell": {"a": 7.717, "c": 10.242}, "sites": [["Na", "4f", 0.1442, 0.1442, 0], ["Na", "4g", 0.3066, 0.6934, 0], ["Zn", "4d", 0, 0.5, 0.25], ["P", "8j", 0.3612, 0.3612, 0.2096], ["O", "4e", 0, 0, 0.3476], ["O", "8j", 0.3633, 0.3633, 0.3561], ["O", "16k", 0.0808, 0.692, 0.3547]], "relaxed_in": "r²SCAN", "starting_structure": "a calculated one from the Materials Project"}, "ground_state": {"method": "r²SCAN", "program": "dft", "energy_above_hull_meV_per_atom": 9, "magnetic_order": "none"}, "notes_on_the_results": {"notes": ["A vibration at Γ is imaginary, at 91i cm⁻¹, so the crystal would distort. That vibration's kinetic energy is 92% O. The model can't be solved with that vibration. ε∞, which doesn't depend on the vibrations, is 2.40.", "The remaining notes are on the crystal's structure and ground state.", "The crystal lies 9 meV per atom above another structure of this formula, one from the Materials Project in space group P2_1/c."]}, "run_times": {"this_property": ["r²SCAN DFPT Γ-point phonons, permittivity and Born charges with their ground state (48 atoms, 3×3×3 k-mesh, further k-points of its own for the field's response): 3.6 min on 16 vCPUs (Intel Xeon).", "r²SCAN single point with band energies (48 atoms, 3×3×3 k-mesh, bands at 49 k-points): 22 s on 16 vCPUs (AMD EPYC).", "Together these used 64 vCPU-minutes."]}}